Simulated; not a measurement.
{"property": "XPS core-level shifts at a defect", "host": "rhombohedral LaAlO₃", "formula": "LaAlO3", "space_group": "R-3c", "defect": "an interstitial H next to an interstitial H", "symbol": "H_i–H_i(0)", "charge": 0, "series": ["Core-level shifts of the host's atoms around an interstitial guest next to an interstitial H in rhombohedral LaAlO₃"], "method": "Every value is calculated by DFT, and not measured, in the plane-wave PAW program VASP 6.6.1. The cell has 160 sites, on a lattice from r²SCAN in our DFT code, with one mean-value k-point, a cutoff of 410 eV and the PAW files Al_GW, H, La and O. The start is the lowest state of this charge in an earlier search of many sites, shapes and spins, in r²SCAN and HSE06. Its relaxation is in the meta-GGA r²SCAN, as a closed shell. That state's bonds, charges and core levels are used to choose at most three atoms, within 5.5 Å of the defect. On that structure, r²SCAN, the screened hybrid HSE06 and the GGA PBEsol give each one's binding energy as the difference of two total energies (ΔSCF), without and with a whole core hole. Its electron leaves the cell, the valence electrons relax, and the atoms and the other core electrons are held. The hole has no spin, and there is no spin–orbit coupling. Such an energy holds a constant of the PAW file, so only its shift is given, from a reference in the same supercell. Our own code aligns each cell with the perfect one by its far atoms' core levels, and takes out the potential of a charged defect's images, as Kumagai and Oba's point charges (Phys. Rev. B 89, 195205) in the crystal's calculated static permittivity. Bader charges are from critic2, with the smooth valence density summed in the whole density's basins, so they can differ from all-electron ones. The warm-ups start from neutral atoms' density, which in a charged cell draws a harmless warning from VASP's mixer (BRMIX).", "definitions": "A positive shift is to a higher binding energy. It's that between two peaks of one sample, with one Fermi level, in the limit of few defects. A defect that moves the Fermi level also moves all the peaks together, which isn't counted. A charged defect's own potential is counted, with no screening by free carriers or by a nearby defect of the other sign. The initial-state part is from the Kohn–Sham core level in the ground state, and the screening part is the rest, which is negative where the electrons screen the hole better than at the reference. The final state is the one that an SCF with a closed shell reached, and there are no satellites, widths or intensities. Few atoms lie beside a dilute defect, so a shift doesn't show that its peak could be seen. A small v is a vacancy.", "lab_check": "This method missed its lab check, whose mark was a mean miss of 25%. On 36 shifts of a host's atom with one or two known bonds changed, r²SCAN's mean miss was 0.63 eV, or 56% of the measured shifts' mean size (59% in HSE06 and 52% in PBEsol). Of the 34 that were measured at 0.3 eV or more, it gave 33 the right sign and 1 almost no shift, but it gave the smaller shift of Si–H in silicon the wrong sign. All are lines of O, C, Si, Ge or As, so no metal's line was checked, and none was measured at a lone defect in a bulk crystal. They are of the same bond at a surface, at an interface or in a film, where its strain, screening and charge differ. Our shift was too large in 13 of the 14 where our defect was charged (mostly O–H), and too small in 15 of the 22 where it was neutral. On 6 shifts between two forms of a guest, mostly in heavily doped or implanted samples, r²SCAN's mean miss was 2.55 eV (89%), with every sign right. Most of that miss is from two shifts in SiO₂ between forms of opposite charge, which it made about 2.5 times too large.", "known_error": "In our tests in r²SCAN, a cell about twice as large moved 35 shifts at 16 charged defects by a mean 0.02 eV (1.5% of their mean size) and at most 0.08, and 12 shifts at 6 neutral ones by a mean 0.04 eV (6%) and at most 0.15, at a deep defect in silicon. A cutoff of 600 eV with harder PAW files for the light elements moved 20 shifts by a mean 0.01 eV (0.7%). Like atoms' core levels in the perfect cells differ by up to 0.04 eV, and mostly by under 0.01, so a shift of under 0.1 eV means little. Searching 61 defects again, with three times the random moves, found a lower state at 7 of their 183 stable charges (4%).", "notes": ["H has no core level.", "In our tests on a few gas molecules, the frozen core of this PAW file for Al put two Al 2p shifts a mean 0.15 eV (12%) off all-electron ΔSCF's in PySCF."], "lines": [{"line": "O 1s", "atom": "O6", "which": "the O whose bonds the defect changes most, or one of several such, which is on or near a site of its own, 2.1 Å from the nearest part of the defect", "neighbours_in_r²SCAN": "2 Al at 1.91 Å and 4 La at 2.45 to 3.10 Å", "Bader_charge_in_r²SCAN_e": -1.54, "against": "the line of O in the perfect crystal", "shift_eV": {"r²SCAN": -0.22, "HSE06": -0.23, "PBEsol": -0.2}, "agreement_between_methods": "The three methods agree on the sign. They span 0.03 eV, or 14% of their mean size.", "parts_in_r²SCAN_eV": {"initial_state": -0.17, "screening": -0.05}, "alignment_and_images_included_in_r²SCAN_eV": 0.03, "reference_sites_in_r²SCAN": [{"neighbours": "2 Al at 1.90 Å and 4 La at 2.52 to 2.85 Å", "Bader_charge_e": -1.55}]}, {"line": "Al 2p", "atom": "Al11", "which": "of the Al at and around the defect, the one with the largest initial-state shift, which is on or near a site of its own, 2.4 Å from the nearest part of the defect", "neighbours_in_r²SCAN": "6 O at 1.90 to 1.93 Å", "Bader_charge_in_r²SCAN_e": 2.52, "against": "the line of Al in the perfect crystal", "shift_eV": {"r²SCAN": 0.09, "HSE06": 0.09, "PBEsol": 0.09}, "agreement_between_methods": "The three methods agree that it's within 0.1 eV of zero. They span 0.00 eV.", "parts_in_r²SCAN_eV": {"initial_state": 0.1, "screening": -0.01}, "alignment_and_images_included_in_r²SCAN_eV": 0.03, "reference_sites_in_r²SCAN": [{"neighbours": "6 O at 1.90 Å", "Bader_charge_e": 2.52}]}], "structure_in_r²SCAN": {"shape": "One H lies between the sites, with 1 H at 0.75 Å and 1 O at 1.67 Å. One H lies between the sites, with 1 H at 0.75 Å and 1 O at 1.67 Å. Those two atoms are 0.75 Å apart.", "largest_force_eV_per_Å": 0.03, "nearest_and_most_shifted_atoms": {"columns": "atom, x, y and z (Å from the defect's middle), Bader charge (e), and initial-state shift (eV; Al 2p, La 3d and O 1s) from its own site in the perfect crystal, or for one of the defect's own atoms from its reference", "rows": ["H1 0.271 0.154 -0.212 -0.01 –", "H2 -0.271 -0.154 0.212 -0.01 –", "O3 -1.444 -0.958 1.085 -1.52 +0.07", "O4 1.444 0.958 -1.086 -1.52 +0.07", "O5 1.473 -0.723 1.284 -1.54 -0.17", "O6 -1.471 0.723 -1.285 -1.54 -0.17", "La7 0.016 1.750 1.233 +2.11 -0.14", "La8 -0.014 -1.749 -1.234 +2.11 -0.13", "Al9 -2.697 0.000 -0.014 +2.52 +0.09", "Al10 2.698 0.000 0.013 +2.52 +0.09", "Al11 0.012 -1.555 2.194 +2.52 +0.10", "Al12 -0.011 1.556 -2.195 +2.52 +0.10", "O13 -2.483 1.553 1.091 -1.55 +0.02", "O14 2.484 -1.553 -1.093 -1.55 +0.02", "O15 -0.186 0.011 3.278 -1.55 +0.02", "O16 0.187 -0.009 -3.279 -1.55 +0.02", "O17 -1.352 -3.797 -1.032 -1.55 +0.14", "O18 1.354 3.798 1.031 -1.55 +0.14", "O19 1.359 2.237 3.229 -1.55 +0.13", "O20 -1.358 -2.237 -3.230 -1.55 +0.13"]}, "primitive_cell_Å": ["-2.6844 1.5498 4.3704", "-2.6844 -1.5498 -4.3704", "0.0000 -3.0997 4.3704"], "supercell_matrix": [[-1, 1, -1], [-1, 1, 3], [3, 1, -1]], "nearest_image_Å": 13.1}, "run_times": ["r²SCAN relaxation in VASP, with core levels and a triplet's single point (162 atoms): 2,528 s on 16 vCPUs (AMD EPYC).", "r²SCAN relaxation of the perfect cell in VASP, with core levels (160 atoms): 335 s on 16 vCPUs (Intel Xeon).", "r²SCAN single point in VASP, and its Bader charges in critic2, 2 runs (160 to 162 atoms): 338 to 694 s each on 16 vCPUs (Intel Xeon).", "r²SCAN single points without a core hole and with each, in VASP, from a semilocal warm-up, 3 runs (160 to 162 atoms): 584 to 932 s each on 16 vCPUs (AMD EPYC, Intel Xeon).", "HSE06 single point without a core hole, in VASP, from a semilocal warm-up, 2 runs (160 to 162 atoms): 1,939 to 2,426 s each on 16 vCPUs (AMD EPYC).", "HSE06 single point with a core hole, in VASP, from a semilocal warm-up, 4 runs (160 to 162 atoms): 1,308 to 4,413 s each on 16 vCPUs (AMD EPYC, Intel Xeon).", "PBEsol single points without a core hole and with each, in VASP, from a semilocal warm-up, 3 runs (160 to 162 atoms): 422 to 476 s each on 16 vCPUs (AMD EPYC).", "PBEsol single point without a core hole, in VASP, from a semilocal warm-up (160 atoms): 353 s on 16 vCPUs (AMD EPYC)."]}